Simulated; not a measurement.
{"formula": "BaBiO(BO3)", "space_group": "Pnma", "property": "barrier to an ion's migration", "of": {"ion": "Ba", "charge": 2, "mechanism": "vacancy", "path": "the easiest that leads in all three directions"}, "method": {"name": "r²SCAN in a supercell, on paths from nudged elastic bands in the learned potential PET-MAD", "program": "The DFT code, with UPET 0.3.1 and ASE 3.30 for the paths", "known_error": "For doubly charged ions in crystals without moments we have compared only four barriers with measurements, which plain r²SCAN missed by 0.1 to 0.3 eV, three of them too low; the highest of those barriers is about 2.7 eV."}, "notes": ["The barrier is the least energy, above the lowest form of one isolated vacancy, at which the hops that were found join into one network in three directions. The energy to make the vacancy, its binding to other defects, and zero-point motion are left out.", "The supercell has 56 atoms and repeats every 10.1 Å, with the crystal's lattice held. The vacancy is made by removing Ba²⁺, against a uniform background charge, so no polaron goes with it.", "The potential's own figures and the size corrections come from structures that the learned potential PET-MAD relaxed and DFT didn't. The potential was trained on r²SCAN, and has no notion of charge.", "Each energy has its own size correction, for the strain between the defect and its periodic copies, which the potential finds in a cell of 224 atoms. By a sum over point charges, the charge's interaction with its copies makes the barrier too high by about 1.5 eV divided by the static permittivity, which wasn't calculated.", "The search follows a limited number of forms and hops, and can miss a lower path.", "Fixed settings of the search for hops, unless a run says otherwise: BFGS relaxes the defect's forms to 0.015 eV/Å or for 150 steps, whichever comes first. Each hop is first relaxed halfway along, in up to 5 of the roomiest ways past the atoms in between. Only hops that may bear on a barrier, and a few more, get a band, by one of those ways. Another way gets one only if its middle lies below that band's top, so a lower way can be missed. A band starts with 5 to 9 images between its ends, and has springs of 1 eV/Å² and the improved tangent. FIRE moves it to 0.3 eV/Å or for 25 steps, and then, with its top image climbing and looser limits for the others, to 0.04 eV/Å or for 80 steps. A band that passes a resting place is split there. A top image that hasn't settled is then moved on its own, by BFGS. A hop is given up if its ends relax to other places, if over 0.12 eV/Å is left on its top image, or if an atom jumps over 2.2 Å between images. In a larger cell BFGS relaxes each form and saddle to 0.01 eV/Å or for 110 steps, with a saddle kept from moving along its unstable mode, or along its band if none is found. It counts as lost there if its fastest atom's distance to one of its 4 nearest neighbours changes by over 0.3 Å. Any band still running 120 minutes into the search is stopped, and so is any relaxation at 180 minutes.", "Fixed settings of the denser bands in PET-MAD: up to 12 hops that still have no saddle, and may decide the easiest path or the barrier that was asked for, get such bands from two starts, and keep the lower. Those have 7 to 35 images between their ends, whatever number the run has set, and springs of 5 eV/Å². FIRE moves them whole for up to 250 steps, and only then do their top images climb, by BFGS. They are given up 220 minutes into the search, and in this potential the search's other two limits on time are 180 minutes longer than usual.", "Fixed settings of DFT's correction of a hop: it takes up to 10 quasi-Newton steps, which start from the potential's force constants and move no atom over 0.2 Å. They end once the next is predicted to change the energy by under 0.02 eV, or 0.06 after the last that is allowed, and that change is added. A saddle whose first forces reach 0.15 eV/Å (rms) is also tested by a step off it, if any step is left.", "The values leave out spin–orbit coupling.", "The remaining notes are on the crystal's structure and ground state.", "With spin–orbit coupling a gap in r²SCAN is usually too narrow, so it needn't be nearer the real one than the gap without."], "structure": {"cell": {"a": 8.648, "b": 5.15, "c": 9.715}, "sites": [["Ba", "4c", 0.0069, 0.25, 0.184], ["Bi", "4c", 0.1936, 0.25, 0.562], ["B", "4c", 0.2987, 0.25, 0.9429], ["O", "4c", 0.311, 0.25, 0.0853], ["O", "4c", 0.4241, 0.25, 0.5839], ["O", "8d", 0.2066, 0.5141, 0.3771]], "relaxed_in": "r²SCAN", "starting_structure": "a calculated one from the Materials Project"}, "values": {"barrier_in_all_three_directions_eV": 3.12, "hops_calculated_in_DFT": [{"between": "two Ba sites", "length_Å": 4.41, "saddle_above_the_lowest_form_eV": 2.52}, {"between": "two Ba sites", "length_Å": 4.51, "direction": "in the ac plane", "saddle_above_the_lowest_form_eV": 3.12}], "neighbours_of_the_moving_ion": {"at_the_limiting_saddle": "3 O at 2.49 to 2.55 Å, 3 more O at 2.97 to 3.05 Å and 3 B at 3.46 Å", "nearest_other_atom_there": "Bi at 3.47 Å", "nearest_O_when_it_is_on_its_lattice_site": "9 at 2.70 to 2.99 Å"}, "size_correction_in_the_barrier_eV": -0.15, "by_the_learned_potential_alone": {"barrier_in_all_three_directions_eV": 2.98, "energies_along_the_limiting_hop_without_size_correction_eV": [0.01, 0.26, 0.98, 2.1, 2.91, 3.13, 2.88, 2.24, 1.31, 0.43, 0.0], "limiting_hop_bows_by_Å": 0.3}}, "ground_state": {"method": "r²SCAN", "program": "dft", "energy_above_hull_meV_per_atom": 0, "magnetic_order": "none"}, "notes_on_the_results": {"notes": ["On the potential's vacancy and saddle, r²SCAN found forces of 0.14 eV/Å (rms). Relaxing them in r²SCAN moved atoms by up to 0.09 Å. That took 1 step for the vacancy and 1 step for the saddle.", "Of 3 candidate hops, the potential has a finished band for each. With no correction for the cell's size, it has the limiting hop's top at 3.13 eV. The lowest hop that this calculation left to the potential is one of 5.15 Å along b, with its top at 3.87 eV.", "The easiest path, which crosses the crystal along b, takes 2.52 eV, by a calculation that rests partly on structures which only the potential relaxed.", "In the supercell the potential has 2.89 eV for the saddle that limits its own easiest path, and on the same structures, with no atom moved, a second potential, PET-OMat, has 2.81 eV.", "The remaining notes are on the crystal's structure and ground state.", "Without spin–orbit coupling, a wide gap in r²SCAN of an oxide of Bi is typically within about 10% of the measured edge of absorption."]}, "run_times": {"this_property": ["The learned potential PET-MAD, relaxations and nudged elastic bands for a vacancy's hops, then single points of the smaller cell in PET-OMat (55 atoms, at least 3 paths, minima and saddles relaxed again with 223 atoms): 3.5 min on 16 vCPUs (AMD EPYC).", "The learned potential PET-MAD, finite-difference Hessian to precondition DFT's steps, 3 runs (55 atoms): 33 to 71 s each on 4 vCPUs (AMD EPYC), summing to 2.9 min.", "r²SCAN single point, 4 runs (55 atoms, 1 k-point, charged cell): 16 s each on 4 vCPUs (AMD EPYC), summing to 64 s.", "r²SCAN single point, 2 runs (55 atoms, 1 k-point, charged cell): 12 to 15 s each on 4 vCPUs (AMD EPYC).", "Together these used 73 vCPU-minutes."]}}